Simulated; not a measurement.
{"title": "The residual resistivity of NbSi2 (C40) with Si on sites of Nb, 12.2 for each 100 of all its sites, which is 37% of its Nb sites", "composition, at.%": {"Nb": 21.2, "Si": 78.8}, "the perfect crystal": "NbSi2 (C40), P6_222 (180)", "series": ["The residual resistivity of NbSi2 (C40) with Si on sites of Nb", "The residual resistivity of NbSi2 (C40) with defects, about 12 for each 100 of all the crystal's sites", "The residual resistivity of silicides with Si on sites of the other element, about 12 for each 100 of all the crystal's sites"], "method": "The Kubo–Greenwood formula, summed by our own script on the levels and velocities of plane-wave PAW DFT in VASP 6.6.1, in r²SCAN, PBEsol and LDA, all on structures that PBEsol relaxed at 400 eV on 2×2×2 k-points. Each method has one self-consistent run on each cell, on 8 other inequivalent k-points, at 400 eV, with a Gaussian smearing of 0.1 eV and the PBE PAW datasets Si and Nb_pv. The runs have no spin, and no moments were tried. A periodic cell conducts perfectly by itself, so each one's conductivity, as a mean over directions, was summed with an added scattering rate η of 0.1 to 0.5 eV (a Lorentzian's half width), and fitted to 1/(ρ + aη) + cη. The result is the cells' mean ρ, and the extrapolation is our own. The atoms are at rest, so it leaves out phonons, as well as grain boundaries, surfaces, spin–orbit coupling and localisation beyond the cell.", "structures found by": "Three supercells of different shapes each had 63 Nb and 126 Si sites. In each, 23 random Nb atoms were replaced by Si. Each cell was shaken and relaxed on the learned potential PET-MAD, and PBEsol then relaxed its atoms and its cell. The disorder is frozen in, and wasn't annealed. We didn't calculate whether the crystal would hold so much, or would hold it in this form, so a real film may instead have other defects, clusters or a second phase.", "our tests": "We compared about 680 of our results with about 3 defects for each 100 sites, in PBEsol, with the dilute limit by another method and program, which they needn't match exactly. In hosts with ample carriers, about 530 defects with no spin gave a median of 0.99 times that limit, with four fifths between 0.78 and 1.22 times, and all between 0.3 and 2.5. Another 70 weak scatterers, whose limit is under 5 µΩ·cm, gave 0.8 to 2.3 times, and 34 that were run with spin 0.2 to 1.9. In semimetals and other hosts with few carriers, 46 gave 0.1 to 3.3 times. That leaves out the cases that we call unresolved and ten whose guests lay in another place, and no larger amount was compared. The functionals share these errors, so their spread is no bound on them.", "lab check": "This method narrowly passed its lab check on crystals. r²SCAN (or PBEsol, for three with moments) was off by a factor of 1.32 on average, where our limit for passing is 1.35, against the measured residual resistivities of 21 crystals with 2 to 26% of vacancies or solutes. It gave 0.6 to 1.3 times the measured value, but 3.5 times for one nitride whose perfect crystal is unstable. It put in the right order all ten pairs that differ only in amount, and whose measured values differ by over 20%. None had interstitials or exchanged atoms, and none was of NiAl, TiN, Ru, Mo, Rh or Ir.", "doubts": ["Some of these results are doubtful; see the notes after them."], "results": {"r²SCAN": {"the residual resistivity, in µΩ·cm": 190, "the same from each cell alone, µΩ·cm": [203, 167, 200], "the same from η of 0.2 to 0.6 eV, µΩ·cm": 188, "the same for the perfect crystal, which should give zero, µΩ·cm": 6.4, "states at the Fermi level, per eV and atom": 0.32, "the perfect crystal's states there": 0.37}, "PBEsol": {"the residual resistivity, in µΩ·cm": 180, "the same from each cell alone, µΩ·cm": [192, 159, 190], "the same from η of 0.2 to 0.6 eV, µΩ·cm": 178, "the same for the perfect crystal, which should give zero, µΩ·cm": 7.4, "states at the Fermi level, per eV and atom": 0.34, "the perfect crystal's states there": 0.4}, "LDA": {"the residual resistivity, in µΩ·cm": 181, "the same from each cell alone, µΩ·cm": [192, 159, 191], "the same from η of 0.2 to 0.6 eV, µΩ·cm": 179, "the same for the perfect crystal, which should give zero, µΩ·cm": 7.4, "states at the Fermi level, per eV and atom": 0.34, "the perfect crystal's states there": 0.4}}, "the methods' range, as % of their mean": 5, "the resistivity over the number of defects for each 100 of all the sites, µΩ·cm": {"r²SCAN": 16, "PBEsol": 15, "LDA": 15}, "each element's rough share of the states at the Fermi level within the atoms' spheres, in r²SCAN, %": {"Nb": 61, "Si": 39}, "the relaxed cells, in PBEsol": {"density, g/cm³": 4.65, "the perfect crystal's density, g/cm³": 5.71, "swelling over the perfect crystal with as many sites, % by volume (unsure by 0.5 points or more)": 3.3, "the largest principal strain of any cell against the perfect crystal, at equal volumes, % (unsure by up to 2 points)": 1.1, "rms move of the atoms from their sites, Å": 0.51, "shortest and typical distance from an atom of the first element to the nearest of the second, Å": {"Nb–Nb": [3.11, 3.24], "Nb–Si": [2.47, 2.59], "Si–Si": [2.26, 2.45]}}, "the first cell": {"vectors, Å": [[-12.022, 4.294, 0.05], [2.419, 4.178, -13.323], [-7.088, -12.602, -6.653]], "atoms, Å": [["Si", -15.47, -5.95, -6.12], ["Si", -9.55, -3.49, -16.32], ["Si", -9.62, -1.07, -16.56], ["Si", -13.23, -0.52, -14.4], ["Si", -13.11, -4.8, -5.52], ["Si", -12.37, -2.52, -17.23], ["Si", -8.3, -3.38, -14.23], ["Si", -10.75, -3.69, -18.72], ["Si", -10.26, -6.53, -13.32], ["Si", -7.05, -8.97, -9.48], ["Si", -7.16, -5.6, -9.86], ["Si", -10.82, -4.87, -7.65], ["Si", -8.24, -4.68, -11.99], ["Si", -9.72, -6.85, -9.95], ["Si", -6.09, -7.5, -7.8], ["Si", -8.05, -7.83, -11.39], ["Si", -4.76, -1.36, -16.63], ["Si", -8.36, -0.6, -14.4], ["Si", -8.36, -4.85, -5.47], ["Si", -7.12, -2.78, -16.59], ["Si", -3.52, -3.37, -14.43], ["Si", -8.46, -7.68, -5.49], ["Si", -12.49, -1.81, -11.74], ["Si", -9.73, -1.45, -9.95], ["Si", -13.25, -0.69, -7.77], ["Si", -10.45, -0.42, -12.11], ["Si", -12.0, -3.16, -9.86], ["Si", -8.32, -3.49, -7.65], ["Si", -10.68, -3.53, -12.15], ["Si", -9.6, -1.36, -3.33], ["Si", -10.81, 3.66, -14.57], ["Si", -10.7, -0.64, -5.55], ["Si", -11.96, -2.73, -3.35], ["Si", -5.9, 0.79, -14.33], ["Si", -10.84, -3.51, -5.51], ["Si", -14.42, -4.72, -11.09], ["Si", -14.46, -1.35, -10.02], ["Si", -6.08, -4.79, -7.7], ["Si", -3.6, -4.6, -12.24], ["Si", -4.86, -6.86, -9.93], ["Si", -13.22, -3.53, -7.71], ["Si", -15.33, -2.72, -11.95], ["Si", -14.4, -1.36, -3.35], ["Si", -3.6, -0.62, -14.43], ["Si", -3.51, -4.93, -5.56], ["Si", -2.34, -2.78, -16.67], ["Si", -10.69, 0.79, -14.44], ["Si", -15.67, -3.47, -5.56], ["Si", -5.36, -1.88, -8.65], ["Si", -4.45, -0.16, -10.12], ["Si", -8.51, -0.67, -7.73], ["Si", -5.91, -0.56, -12.23], ["Si", -7.16, -3.03, -9.89], ["Si", -3.45, -3.61, -7.73], ["Si", -5.94, -3.31, -12.09], ["Si", -4.75, -1.29, -3.49], ["Si", -5.92, 3.29, -14.26], ["Si", -5.97, -1.21, -6.47], ["Si", -7.15, -3.03, -3.36], ["Si", -1.11, 0.66, -14.53], ["Si", -5.97, -3.47, -5.56], ["Si", -11.06, 2.42, -12.59], ["Si", -8.73, 1.76, -7.33], ["Si", -7.31, -0.56, -9.8], ["Si", -7.56, 3.11, -8.85], ["Si", -10.93, 3.5, -7.86], ["Si", -8.22, 3.43, -12.17], ["Si", -9.8, 1.55, -10.61], ["Si", -5.46, 1.1, -6.72], ["Si", -8.11, 0.81, -12.29], ["Si", -7.87, 1.6, -1.16], ["Si", -7.18, -0.55, -3.28], ["Si", -7.43, 3.07, -2.97], ["Si", -10.86, 3.57, -1.09], ["Si", -8.39, 4.0, -5.75], ["Si", -9.56, 1.58, -3.2], ["Si", -5.76, 0.56, -1.2], ["Si", -8.34, 0.69, -5.18], ["Si", -11.84, 2.69, -10.07], ["Si", -3.31, -0.6, -7.78], ["Si", -1.21, -0.58, -12.28], ["Si", -2.4, -3.12, -9.99], ["Si", -10.82, 0.6, -7.75], ["Si", -13.33, 0.74, -12.17], ["Si", -11.84, 2.79, -3.32], ["Si", -3.52, -0.64, -1.28], ["Si", -1.13, -0.73, -5.65], ["Si", -2.34, -3.15, -3.41], ["Si", -8.4, 4.88, -14.4], ["Si", -13.19, 0.68, -5.6], ["Si", -6.72, 1.66, -10.52], ["Si", -2.09, -0.72, -9.98], ["Si", -1.91, 2.79, -10.0], ["Si", -5.53, 3.47, -7.61], ["Si", -3.38, 3.45, -12.28], ["Si", -4.44, 2.32, -10.32], ["Si", -1.07, 0.67, -7.91], ["Si", -3.41, 0.85, -12.27], ["Si", -6.45, 2.43, -5.05], ["Si", -2.22, -0.71, -3.4], ["Si", -9.76, -10.26, -10.21], ["Si", -13.03, -8.96, -7.72], ["Si", -10.46, -8.83, -12.28], ["Si", -4.88, 1.27, -3.48], ["Si", -1.22, 0.71, -1.21], ["Si", -3.38, 0.67, -5.46], ["Si", -4.97, 4.87, -10.39], ["Si", -10.92, -5.5, -16.62], ["Si", -15.03, -5.17, -14.82], ["Si", -13.21, -5.28, -19.36], ["Si", -7.3, 5.61, -9.96], ["Si", -10.58, -8.06, -15.22], ["Si", -6.26, 4.83, -12.3], ["Si", -16.18, -6.2, -11.55], ["Si", -11.84, -5.68, -10.02], ["Si", -15.15, -4.53, -8.79], ["Si", -12.47, -5.15, -12.41], ["Si", -14.27, -7.06, -9.99], ["Si", -10.73, -7.69, -7.77], ["Si", -13.12, -7.66, -12.33], ["Si", 0.86, 2.34, -7.34], ["Si", -9.66, 6.82, -9.91], ["Si", -8.46, -8.66, -14.11], ["Si", 1.16, 3.5, -12.34], ["Si", 0.01, 1.1, -10.12], ["Si", -9.19, 5.31, -7.67], ["Si", -10.8, 4.96, -12.3], ["Si", -18.03, -6.62, -6.88], ["Si", -17.08, -5.96, -8.96], ["Si", -8.54, -8.94, -7.67], ["Si", -5.96, -8.95, -11.89], ["Si", -0.09, 1.19, -3.32], ["Si", -15.45, -7.83, -7.81], ["Si", -11.03, 4.81, -5.54], ["Si", -14.41, -3.38, -16.29], ["Si", -14.43, -0.99, -16.6], ["Si", -5.88, -4.67, -14.26], ["Si", -6.0, -8.94, -5.49], ["Si", -5.15, -6.9, -16.43], ["Si", -13.4, -2.79, -13.6], ["Si", -15.81, -3.79, -18.18], ["Si", -8.02, -5.92, -14.08], ["Si", -6.71, -8.76, -15.92], ["Si", -7.28, -5.48, -16.66], ["Si", -11.83, -4.07, -14.82], ["Si", -8.38, -4.91, -18.89], ["Si", -9.06, -7.12, -16.87], ["Si", -5.2, -8.04, -14.01], ["Si", -1.1, 4.8, -12.32], ["Nb", -10.7, -1.91, -14.29], ["Nb", -8.44, -6.2, -7.64], ["Nb", -10.88, -6.32, -5.4], ["Nb", -5.96, -2.03, -14.4], ["Nb", -4.86, -4.16, -16.58], ["Nb", -10.8, -2.1, -7.71], ["Nb", -9.54, -4.15, -9.84], ["Nb", -13.18, -2.06, -5.55], ["Nb", -8.35, 2.18, -14.49], ["Nb", -7.16, 0.03, -16.62], ["Nb", -6.02, -6.23, -12.16], ["Nb", -3.58, -6.34, -7.8], ["Nb", -5.98, -6.28, -5.53], ["Nb", -1.13, -2.11, -14.43], ["Nb", -11.99, 0.09, -16.61], ["Nb", -8.23, -1.88, -12.06], ["Nb", -4.79, -4.13, -9.9], ["Nb", -8.34, -2.01, -5.5], ["Nb", -3.51, 2.12, -14.58], ["Nb", -4.76, -4.22, -3.37], ["Nb", -10.72, 2.16, -5.6], ["Nb", -3.51, -1.93, -12.12], ["Nb", -13.17, 2.12, -7.81], ["Nb", -12.0, 0.01, -9.98], ["Nb", -3.46, -2.12, -5.54], ["Nb", -13.21, 2.18, -1.21], ["Nb", -11.92, 0.05, -3.38], ["Nb", -3.32, 2.08, -7.82], ["Nb", -10.7, -10.47, -7.82], ["Nb", -8.47, 6.28, -12.23], ["Nb", -12.59, -6.43, -14.69], ["Nb", -13.21, -6.29, -7.68], ["Nb", -11.96, -8.44, -10.06], ["Nb", -1.05, 2.07, -12.39], ["Nb", -9.63, 4.19, -10.05], ["Nb", -1.1, 2.11, -5.65], ["Nb", -9.66, 4.32, -3.41], ["Nb", -5.86, -6.3, -18.91], ["Nb", -3.61, -6.1, -14.44], ["Nb", -10.7, -6.41, -19.0]]}, "notes_on_the_results": {"doubts": ["In the relaxation up to 23% of a cell's atoms on sites moved by over 0.6 Å, so the lattice has partly rebuilt itself, and the name says only how it began."]}, "run_times": ["relaxations with the learned potential PET-MAD, and not DFT, 4 runs (189 atoms): 27 to 166 s each on 4 vCPUs (Intel Xeon).", "PBEsol relaxation, in VASP, 9 runs (189 atoms): 319 to 4,687 s each on 32 vCPUs (AMD EPYC, Intel Xeon).", "r²SCAN single point with optical matrix elements, in VASP, 6 runs (189 atoms): 1,211 to 2,568 s each on 32 vCPUs (AMD EPYC, Intel Xeon).", "PBEsol single point with optical matrix elements, in VASP, 6 runs (189 atoms): 989 to 1,901 s each on 32 vCPUs (AMD EPYC).", "LDA single point with optical matrix elements, in VASP, 6 runs (189 atoms): 868 to 1,511 s each on 32 vCPUs (AMD EPYC)."]}